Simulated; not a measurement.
{"formula": "Bi3InS6", "space_group": "R3m", "property": "orbital make-up of the electronic states", "method": {"name": "r²SCAN+rVV10, with Löwdin's projections of the states", "program": "our DFT code", "known_error": "In our tests on 61 crystals, our DFT code and VASP agreed within 0.05 eV on a centre and 1 point on a share nine times in ten, but another choice of orbitals often changes a share by 10 to 60% of itself, and typically moves a centre by 0.1 eV, or by 0.3 for an early metal's d and 0.7 for a metal's p."}, "notes": ["Our DFT code projects the states on free atoms' orbitals, made orthogonal by Löwdin's method, and our own script averages over energy, so counts and shares are approximate.", "A shell's centre is the mean energy of the middle 80% of its filled states, over all its element's atoms, and its marks are the means around their 10% and 90% points. Its count includes its share of the bonds, so a formally empty shell has one too.", "Energies are from the valence-band top, and states are counted down to −17 eV. A shell may have gaps between its marks, so its centre is a mean and needn't be a level. Weight in a distant band can pull a mark far out, and the centre too.", "The shares of the highest filled and the lowest empty state are means over any states that are degenerate with them. Those within 0.3 eV can differ, since a flatter band nearby can outweigh that state.", "The rest of the states lies in shells that aren't named, such as most elements' outer s, or in no orbital, as between the atoms.", "These states are calculated without spin–orbit coupling, which would split Bi 6p and In 5p, and could mix or swap the make-up of the band edges.", "The remaining notes are on the crystal's structure and ground state.", "The ground state's two gaps alone don't show whether spin–orbit coupling has inverted the bands.", "Without spin–orbit coupling, the gap in r²SCAN+rVV10 of a compound of Pb, Bi or Po can be far wider than the real one, as it is in PbTe and Bi₂Te₃.", "With spin–orbit coupling a gap in r²SCAN+rVV10 is usually too narrow, unless the bands are inverted, so it needn't be nearer the real one than the gap without."], "caution": "The crystal's structure or ground state is in some doubt; see the notes after the results.", "structure": {"cell": {"a": 3.96, "c": 55.662}, "sites": [["Bi", "3a", 0, 0, 0], ["Bi", "3a", 0, 0, 0.103], ["Bi", "3a", 0, 0, 0.5041], ["In", "3a", 0, 0, 0.6022], ["S", "3a", 0, 0, 0.197], ["S", "3a", 0, 0, 0.2993], ["S", "3a", 0, 0, 0.41], ["S", "3a", 0, 0, 0.6927], ["S", "3a", 0, 0, 0.8034], ["S", "3a", 0, 0, 0.915]], "relaxed_in": "r²SCAN+rVV10", "starting_structure": "a calculated one, made by putting other elements into a structure from the Materials Project or the Crystallography Open Database and relaxing it with the learned potential PET-OMat"}, "values": {"filled_shells": {"Bi 6s": {"electrons_per_atom": 2.0, "centre_eV": -10.11, "lower_mark_eV": -13.8, "upper_mark_eV": -2.8}, "Bi 6p": {"electrons_per_atom": 2.2, "centre_eV": null, "lower_mark_eV": null, "upper_mark_eV": -2.1}, "In 5s": {"electrons_per_atom": 1.0, "centre_eV": -5.93, "lower_mark_eV": -12.3, "upper_mark_eV": -3.6}, "In 5p": {"electrons_per_atom": 1.5, "centre_eV": null, "lower_mark_eV": null, "upper_mark_eV": -1.8}, "S 3p": {"electrons_per_atom": 4.6, "centre_eV": -2.47, "lower_mark_eV": -5.2, "upper_mark_eV": -0.7}}, "shares_within_0.3_eV_of_the_valence_band_top_percent": {"S 3p": 82, "Bi 6s": 12, "Bi 6p": 2, "the rest": 3}, "shares_within_0.3_eV_of_the_conduction_band_bottom_percent": {"Bi 6p": 61, "S 3p": 11, "In 5s": 4, "Bi 6s": 1, "In 5p": 1, "the rest": 22}, "shares_of_the_highest_filled_state_percent": {"S 3p": 81, "Bi 6s": 13, "Bi 6p": 2, "the rest": 4}, "shares_of_the_lowest_empty_state_percent": {"Bi 6p": 68, "S 3p": 2, "In 5s": 2, "Bi 6s": 1, "the rest": 26}}, "ground_state": {"method": "r²SCAN+rVV10", "program": "our DFT code", "energy_above_hull_meV_per_atom": 42, "magnetic_order": "none"}, "notes_on_the_results": {"notes": ["Part of Bi 6p lies far down, among the s bands, which pull its lower mark down to −12.5 eV, and can pull its centre too, which comes out at −4.50 eV, so neither is given as a value.", "Part of In 5p lies far down, among the s bands, which pull its lower mark down to −13.1 eV, and can pull its centre too, which comes out at −6.06 eV, so neither is given as a value.", "The remaining notes are on the crystal's structure and ground state.", "The crystal's relaxation moved far from the starting structure."]}, "run_times": {"this_property": ["Our DFT code, r²SCAN+rVV10 single point with density of states (10 atoms, 8×8×8 k-mesh, 16×16×16 k-mesh for the density of states): 42 s on 16 vCPUs (AMD EPYC)."]}}